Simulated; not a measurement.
{"material": "A free film of polar orthorhombic (Pca2₁) Hf0.5Zr0.5O2 with (010) faces, 6 layers of cations thick, at its crystal's own lattice, with 4 × (H2O taken up) on each face of the cell", "series": ["A free film of polar orthorhombic (Pca2₁) Hf0.5Zr0.5O2 with (010) faces, 6 layers of cations thick, at its crystal's own lattice, with both faces ended alike. What changes is the ending.", "A free film of a compound in the phase polar orthorhombic (Pca2₁) with (010) faces, 6 layers of cations thick, at its crystal's own lattice, with 4 × (H2O taken up) on each face of the cell. What changes is the compound.", "A free film of Hf0.5Zr0.5O2 with faces that come from the fluorite cube's {100}, 6 layers of cations thick, at its crystal's own lattice, with 4 × (H2O taken up) on each face of the cell. What changes is the phase and its face.", "A free film of polar orthorhombic (Pca2₁) Hf0.5Zr0.5O2 with (010) faces, 6 layers of cations thick, at its crystal's own lattice, with n × (H2O taken up) on each face of the cell. What changes is the number n."], "method": "Plane-wave PAW DFT in VASP 6.6.1, with static nuclei and a 600 eV cutoff, on a neutral periodic film of Zr6Hf6O32H16 with 14 Å of vacuum and a dipole correction. It was cut from the crystal's r²SCAN+rVV10 structure (indexed on a cell of 5.248, 5.039 and 5.061 Å at 90.0°, 90.2° and 90.0°), with a face of 5.061 × 5.248 Å at 90.2°. Hf and Zr fill alternate planes, which cross the film. Energies are on a 2×2 k-mesh that is shifted off Γ. Levels are on a 2×2 one with Γ, which can miss a band's edge, and so are HSE06's energies, as differences from r²SCAN+rVV10's. One-shot HSE06 is HSE06's energy and levels on r²SCAN+rVV10's orbitals, without self-consistency. There is no vibrational energy, substrate or electrode. The learned potential PET-MAD, with an electrostatic term of ours, relaxed 723 arrangements of a face on 1 cut of the crystal, with the inside held, and then 48 whole films. It also relaxed 12 starts made from the forms that like films take at another thickness or strain, in a smaller cell or in a like compound, or from its own with Hf and Zr exchanged. This film comes from such a start. With steps from PET-MAD, r²SCAN+rVV10 relaxed 8 structures, and this is the lowest that keeps the phase. The others ended +0.09, +0.20, +0.21, +0.25, +0.26, +0.32 and +0.35 eV from it. No larger cell was searched, and no other phase unless this film or a like one fell into it. Every atom was free, with no symmetry. The other functionals' values are single points on that structure and on its crystal's. By our own marks, a film keeps its phase if at most a twentieth of its middle layers' bonds break, as few are new, and as vectors they lie within 0.35 Å of the crystal's on average. A bond that moves by over 1.2 Å counts as broken.", "known_errors": ["r²SCAN+rVV10's adsorption energies of water, with no vibrations, against 10 heats measured on oxides' powders: 39% off on average (our mark is 25%), and 10 are too large in size; the changes between them are 59% off (mark 50%), and 26 of 33 go the right way. This missed our marks.", "r²SCAN+rVV10's adsorption energies of water and ammonia, with no vibrations, against 6 from thermal desorption off single faces of TiO2 and MgO: 24% off on average (our mark is 25%), and 5 are too large in size; the changes between them are 40% off (mark 50%), and 6 of 6 go the right way. This met our marks.", "r²SCAN+rVV10's surface energies with water, against 7 measured on powders: 62% off on average (our mark is 25%), and 0 are too large in size; the changes between them are 92% off (mark 50%), and 13 of 17 go the right way. This missed our marks.", "The crystals' ionisation energies in HSE06, one-shot or self-consistent, against 9 from photoemission on oxides and GaN: 7% off on average (our mark is 10%), and 3 are too large in size; the changes between them are 71% off (mark 50%), and 24 of 27 go the right way. This missed our marks.", "A search with twice the effort, from another seed, found a lower form, by over 0.02 J/m², in 3 of 34 films with an ending or moved ions that keep their phase. The largest gain was 0.09 J/m², or 8% of their mean surface energy.", "The records give the forms so found, but a film with no such start may have missed as much.", "With hydrogen on the faces, the levels depend on which of several nearly tied arrangements is lowest. In 33 of our first 94 watered films with several forms, those within 0.1 eV of each other differed by over 0.5 eV in the vacuum's step, and by up to 1.9 eV, or 30% of an ionisation energy.", "In PBEsol, Quantum ESPRESSO's energies for each area differ from VASP's by 1.1% on average, in 82 of our bare films.", "On average over the 306 of our bare Hf0.5Zr0.5O2 films that had both, one-shot HSE06 differs from self-consistent HSE06 by 0.2% in the energy for each area, +0.05 eV (+0.6%) in the ionisation energy and +0.13 eV (+2.4%) in the gap."], "doubts": ["Some of these results are doubtful; see the notes after them."], "thickness_at_the_crystal's_density_nm": 1.51, "r²SCAN+rVV10_phase": "Of the 40 bonds that its middle has as cut, it has broken 0, and it has made 0 new. As vectors they lie 0.03 Å from the crystal's. The coordination there is 6.8. So it keeps its phase.", "energies": {"about": "The film's energy over that of its crystal and the gases, for the area of its two faces, so it's their mean. The cell takes up 8 H2O, as free molecules at 0 K.", "surface_energy_J_per_m2": {"r²SCAN+rVV10": -1.038, "r²SCAN": -0.933, "PBEsol": -1.089, "LDA": -1.825, "one-shot HSE06": -0.657, "HSE06": -0.67}, "the_compound's_usual_phase": "monoclinic (P2₁/c)", "the_film's_energy_over_that_phase's_crystal_and_the_gases_meV_per_cation": {"r²SCAN+rVV10": -248.0, "r²SCAN": -203.3, "PBEsol": -245.7, "LDA": -460.9, "one-shot HSE06": -115.3, "HSE06": -118.6}, "its_own_crystal's_part_of_that_meV_per_cation": {"r²SCAN+rVV10": 38.7, "r²SCAN": 54.6, "PBEsol": 55.2, "LDA": 43.3, "one-shot HSE06": 66.1, "HSE06": 66.5}, "coverage": "15.06 × (H2O taken up) per nm²", "energy_of_the_change_from_the_bare_film_eV": {"for": "each (H2O taken up)", "r²SCAN+rVV10": -1.342, "r²SCAN": -1.2, "PBEsol": -1.199, "LDA": -1.595, "one-shot HSE06": -1.032, "HSE06": -1.036, "methods_agree_on_the_sign": "yes"}}, "r²SCAN+rVV10_stress": {"about": "The film's stress beyond its crystal's, as the mean of its two faces. It's positive where a face would shrink, and x is along the cell's first axis.", "surface_stress_N_per_m": {"xx": -2.64, "yy": -1.82, "xy": -0.14}}, "r²SCAN+rVV10_polarisation": {"cations'_mean_shift_against_the_anions_along_x_y_and_the_normal_A": {"in_the_crystal": [-0.288, 0.015, 0.0], "in_the_film's_middle": [-0.301, 0.014, 0.0]}, "about_that_shift": "The film's is the crystal's, plus the mean change in each middle cation's offset from the centre of the 8 anions that are its nearest in the unstrained crystal.", "that_shift_in_the_middle_along_the_crystal's_as_percent_of_it": 104}, "levels_eV": {"the_top's_vacuum_over_the_bottom's": {"r²SCAN+rVV10": -0.02, "r²SCAN": -0.02, "PBEsol": -0.02, "LDA": -0.02, "HSE06": -0.02}, "about_the_edges": "Against the vacuum beside each face. The film's own edges are its last filled and first empty levels, wherever in the film they lie. The crystal's edges are those of the bulk, placed by the mean potential at the middle layers' cations, so they leave out surface states and confinement.", "the_film's_own_edges": {"r²SCAN+rVV10": {"top": {"ionisation_energy": 7.74, "electron_affinity": 3.25}, "bottom": {"ionisation_energy": 7.76, "electron_affinity": 3.27}, "gap": 4.49}, "one-shot HSE06": {"top": {"ionisation_energy": 8.67, "electron_affinity": 2.77}, "bottom": {"ionisation_energy": 8.68, "electron_affinity": 2.79}, "gap": 5.89}, "HSE06": {"top": {"ionisation_energy": 8.66, "electron_affinity": 2.94}, "bottom": {"ionisation_energy": 8.68, "electron_affinity": 2.96}, "gap": 5.72}}, "the_crystal's_edges": {"r²SCAN+rVV10": {"top": {"ionisation_energy": 7.81, "electron_affinity": 3.24}, "bottom": {"ionisation_energy": 7.83, "electron_affinity": 3.26}, "gap": 4.57}, "one-shot HSE06": {"top": {"ionisation_energy": 8.56, "electron_affinity": 2.77}, "bottom": {"ionisation_energy": 8.58, "electron_affinity": 2.79}, "gap": 5.8}, "HSE06": {"top": {"ionisation_energy": 8.65, "electron_affinity": 2.93}, "bottom": {"ionisation_energy": 8.67, "electron_affinity": 2.95}, "gap": 5.71}}, "change_in_the_crystal's_ionisation_energy_from_the_bare_film_as_the_faces'_mean": {"r²SCAN+rVV10": 0.1, "one-shot HSE06": 0.09, "HSE06": 0.19, "methods_agree_on_the_sign": "yes"}}, "r²SCAN+rVV10_structure": {"about": "Coordinations are Hoppe's effective ones, with their weighted bond lengths. An anion's charge is Bader's, with its hydrogens'. A face's anions are those down to 1.2 Å under its outer layer of cations.", "space_group_within_0.05_A": "Pc", "its_cut_leaves_two_like_faces": true, "the_crystal": {"coordination": 6.8, "bond_A": 2.139, "bader_charge_e": 2.67, "anions": ["4 O on 3 cations at 2.11 Å, -1.33 e", "4 O on 4 cations at 2.18 Å, -1.34 e"]}, "layers_of_cations_from_the_top": {"coordination": [6.8, 6.8, 6.8, 6.8, 6.8, 6.8], "bond_A": [2.132, 2.141, 2.141, 2.141, 2.141, 2.132], "bader_charge_e": [2.68, 2.67, 2.67, 2.67, 2.67, 2.68]}, "spacings_between_them_A": [2.307, 2.696, 2.336, 2.696, 2.307], "their_changes_from_the_crystal's_percent": [-1.6, 0.1, -0.3, 0.1, -1.6], "each_face's_anions_and_any_foreign_ones_inside": {"top": ["2 O on 4 cations at 2.17 Å, -1.34 e", "2 OH on 1 cation at 2.02 Å, -0.66 e", "2 OH on 2 cations at 2.14 Å, -0.68 e", "2 OH2 on 0 cations, -0.00 e"], "bottom": ["2 O on 4 cations at 2.17 Å, -1.34 e", "2 OH on 1 cation at 2.02 Å, -0.66 e", "2 OH on 2 cations at 2.14 Å, -0.68 e", "2 OH2 on 0 cations, -0.00 e"]}, "cell_A": [[5.061, 0.0, 0.0], [-0.019, 5.248, 0.0], [0.0, 0.0, 34.2]], "fractional_positions": {"H": "0.6048 0.7340 0.7960; 0.1047 0.7664 0.7959; 0.7788 0.9058 0.7704; 0.2776 0.5970 0.7700; 0.9663 0.2123 0.7395; 0.4612 0.2935 0.7390; 0.3298 0.8859 0.7354; 0.8318 0.6149 0.7350; 0.8317 0.1135 0.2651; 0.3302 0.3844 0.2646; 0.4613 0.7921 0.2610; 0.9664 0.7108 0.2605; 0.2777 0.0943 0.2301; 0.7793 0.4030 0.2295; 0.6048 0.2307 0.2042; 0.1051 0.2631 0.2040", "O": "0.7834 0.7438 0.7850; 0.2833 0.7577 0.7849; 0.7954 0.1308 0.7342; 0.2927 0.3752 0.7332; 0.3606 0.8762 0.7071; 0.8629 0.6270 0.7067; 0.4940 0.2697 0.6535; 0.9972 0.2410 0.6534; 0.9937 0.7617 0.6405; 0.4903 0.7485 0.6403; 0.6168 0.1277 0.5853; 0.1191 0.3718 0.5844; 0.1205 0.8715 0.5627; 0.6177 0.6280 0.5619; 0.4980 0.2683 0.5061; 0.0015 0.2403 0.5061; 0.0015 0.7402 0.4939; 0.4981 0.7683 0.4939; 0.6178 0.1277 0.4381; 0.1205 0.3713 0.4373; 0.1193 0.8714 0.4156; 0.6168 0.6273 0.4147; 0.4904 0.2479 0.3597; 0.9939 0.2610 0.3596; 0.9973 0.7401 0.3467; 0.4942 0.7689 0.3466; 0.8629 0.1258 0.2934; 0.3608 0.3750 0.2929; 0.2928 0.8737 0.2669; 0.7956 0.6292 0.2658; 0.7836 0.2406 0.2151; 0.2836 0.2545 0.2150", "Zr": "0.7403 0.9746 0.6807; 0.7467 0.4729 0.6129; 0.7499 0.9721 0.5343; 0.7499 0.4720 0.4657; 0.7468 0.9723 0.3872; 0.7405 0.4736 0.3193", "Hf": "0.2384 0.5356 0.6802; 0.2473 0.0375 0.6131; 0.2497 0.5372 0.5340; 0.2497 0.0370 0.4660; 0.2475 0.5369 0.3869; 0.2385 0.0347 0.3199"}}, "notes_on_the_results": {"doubts": ["The bare film that its change counts from is only metastable, 0.40 J/m² over one that has left the phase, in r²SCAN+rVV10.", "Some of its molecules are on no cation, and can turn at little cost, so its levels and the vacuum's step are those of just one of many nearly tied arrangements."]}, "run_times": ["a crystal's r²SCAN+rVV10 relaxation in VASP, with steps from PET-MAD, 2 runs (12 atoms): 255 to 281 s each on 16 vCPUs (AMD EPYC, Intel Xeon).", "a search of the faces with the learned potential PET-MAD, 5 runs (36 to 60 atoms): 166 to 641 s each on 16 vCPUs (AMD EPYC, Intel Xeon).", "a film's r²SCAN+rVV10 relaxation in VASP, with steps from PET-MAD, 13 runs (36 to 60 atoms): 526 to 1,579 s each on 16 vCPUs (AMD EPYC, Intel Xeon).", "relaxations with the learned potential PET-MAD, 9 runs (36 to 60 atoms): 29 to 117 s each on 8 vCPUs (AMD EPYC, Intel Xeon).", "a film's single points in VASP, in r²SCAN+rVV10, r²SCAN, PBEsol and the LDA, with Bader's charges by critic2, 2 runs (36 to 60 atoms): 504 to 868 s each on 16 vCPUs (AMD EPYC, Intel Xeon).", "a film's one-shot HSE06 single point in VASP, after one in r²SCAN+rVV10, 2 runs (36 to 60 atoms): 392 to 598 s each on 16 vCPUs (AMD EPYC).", "a film's HSE06 single point in VASP, after one in r²SCAN+rVV10, 2 runs (36 to 60 atoms): 1,589 to 2,871 s each on 32 vCPUs (AMD EPYC, Intel Xeon).", "a crystal's single points in VASP, in r²SCAN+rVV10, r²SCAN, PBEsol and the LDA, with Bader's charges by critic2 (12 atoms): 218 s on 8 vCPUs (AMD EPYC).", "a crystal's one-shot HSE06 single point in VASP, after one in r²SCAN+rVV10, 3 runs (12 atoms): 122 to 210 s each on 8 vCPUs (AMD EPYC).", "a crystal's HSE06 single point in VASP, after one in r²SCAN+rVV10 (12 atoms): 890 s on 16 vCPUs (AMD EPYC).", "a crystal's single points in VASP, in r²SCAN+rVV10, r²SCAN, PBEsol and the LDA, with Bader's charges by critic2, 2 runs (12 atoms): 169 to 322 s each on 16 vCPUs (AMD EPYC).", "a crystal's HSE06 single point in VASP, after one in r²SCAN+rVV10, 2 runs (12 atoms): 929 to 1,161 s each on 32 vCPUs (AMD EPYC).", "a molecule's r²SCAN+rVV10 relaxation in VASP, and its single points in the other functionals (3 atoms): 457 s on 16 vCPUs (AMD EPYC)."]}